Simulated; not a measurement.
{"formula": "PdAs2", "space_group": "C2/c", "property": "relaxed structure and formation energy", "method": {"name": "r²SCAN", "program": "dft", "known_error": "On compounds other than oxides and halides in our tests, it missed measured formation enthalpies by 0.06 eV per atom and volumes by 1.6% on average. Its competing phases and elements may have used any of our builds. Put on one zero, their energies agreed within 0.13 meV per atom in nine of ten, but about one magnetic run in fifty ended in another state."}, "notes": ["A learned potential took the relaxation's first steps, and DFT finished it. No distortion of lower symmetry was looked for, except any that an order of spins or orbitals brings, so the crystal may be unstable against one.", "The hull is built from a list of measured and predicted phases of these elements, in the same method. Most of those were relaxed by a learned potential and then loosely by DFT, which in a few left the potential's cell as it was.", "In our tests the cohesive energies of 22 transition metals missed by 0.4 eV per atom on average, and a compound carries its elements' errors in proportion."], "caution": "Some of these results are doubtful; see the notes after them.", "structure": {"cell": {"a": 7.159, "b": 6.207, "c": 6.223, "beta": 120.17}, "sites": [["Pd", "4c", 0.25, 0.25, 0], ["As", "8f", 0.1958, 0.1154, 0.3337]], "relaxed_in": "r²SCAN", "before_relaxation": {"source": "a calculated one from the Alexandria database", "space_group": "C2/c", "cell": {"a": 7.232, "b": 6.263, "c": 6.285, "beta": 120.16}, "sites": [["Pd", "4c", 0.25, 0.25, 0], ["As", "8f", 0.1962, 0.1149, 0.3331]]}}, "values": {"formation_energy_eV_per_atom": -0.331, "energy_above_hull_meV_per_atom": 14, "cohesive_energy_eV_per_atom": 3.61, "band_gap_eV": 0.53, "gap_is_direct": false, "least_direct_gap_eV": 0.66, "density_g_per_cm3": 7.12, "volume_Å3_per_atom": 19.92, "magnetic_order": "none", "dimensions_of_bonding": 3, "is_polar": false, "nearest_neighbours_Å": {"Pd–As": 2.44}, "neighbours": {"Pd": "4 As at 2.44 Å [PdAs₄ square]", "As": "2 Pd at 2.44 Å and 2 As at 2.45 and 2.46 Å"}, "shortest_distances_of_other_pairs_Å": {"Pd–Pd": 3.36}, "lowest_mixture_of_other_formulas": [{"formula": "PdAs3", "space_group": "Im-3", "share_of_atoms": 0.747, "formation_energy_eV_per_atom": -0.21, "structure_is_by_analogy": true}, {"formula": "Pd11As8", "space_group": "C2/c", "share_of_atoms": 0.253, "formation_energy_eV_per_atom": -0.36, "structure_is_by_analogy": true}], "energy_above_that_mixture_meV_per_atom": -83}, "measured": ["Measured on PdAs2 (pyrite, Pa-3): density 7.935 g/cm³ (298 K).", "Measured on As2Pd (Pa-3): volume 17.87 Å³/atom (diffraction)."], "notes_on_the_results": {"notes": ["With a gap as narrow as this crystal's, r²SCAN can put the wrong valley lowest, as it does in Ge.", "Through its 4 As, Pd shares corners with 4 Pd (Pd–As–Pd 128°).", "The formation energy is relative to fcc Pd (ferromagnetic in r²SCAN, unlike the real metal; the moments lower that metal by about 10 meV per Pd atom) and black As (not its usual form).", "The crystal lies 14 meV per atom above another structure of this formula, a measured one (COD 9012346) in space group Pa-3. That structure has a formation energy of −0.345 eV per atom and 18.3 Å³ per atom, and is listed with 12 atoms in its primitive cell. On its own mesh of k-points, that structure's gap is zero in r²SCAN.", "No moments survive from a start with parallel spins.", "The band gap is indirect, from the zone-boundary point k = (0.5, 0.5, −0.5) to a point near k = (0.28, 0.5, −0.44). At their nearest, the two edges' k-points lie 0.20 Å⁻¹ apart. The least direct gap lies at a point near k = (0.32, 0.49, −0.43). Here k is in the reciprocal axes of the conventional cell.", "At its size, the gap in r²SCAN is typically 20 to 40% too narrow, by our tests, and can be under half the real one."]}, "run_times": {"relaxation_and_ground_state": ["The learned potential PET-MAD, first guess at the structure, which DFT may not use (6 atoms): 12 s on 4 vCPUs (AMD EPYC).", "r²SCAN single point, 3 runs (6 atoms): from 9 s (75 k-points, spin-polarised) to 16 s (360 k-points) on 4 vCPUs (AMD EPYC), summing to 37 s.", "r²SCAN relaxation (6 atoms, 144 k-points, 6 steps): 15 s on 4 vCPUs (AMD EPYC).", "r²SCAN single point with band energies (6 atoms, 175 k-points, bands at 300 k-points): 8 s on 16 vCPUs (AMD EPYC).", "r²SCAN single point with band energies, 3 runs (6 atoms, 175 k-points): from 8 s (bands at 15 k-points) to 14 s (bands at 92 k-points) on 4 vCPUs (AMD EPYC), summing to 35 s.", "Together these used 8.7 vCPU-minutes."]}}